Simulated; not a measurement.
{"step": "RhCl3* + AlH2* → AlH2Cl* + RhCl2*", "face": "Rh(111)", "about": "Part of a network of reactions for the thermal atomic layer deposition of Rh on itself. The slab was cut from the crystal at rev-vdW-DF2's lattice (a = 3.811 Å), and is 6.6 Å thick, with its lowest 50% of atoms held. In rev-vdW-DF2's tests of this slab with Cl, CO and an adatom, a finer k-mesh than the energies' moved an energy of adsorption by up to 0.01 eV (0.6%), a wider cell (where the site was the same) by 0.04 eV (2.1%), and more held layers by 0.06 eV (3.0%), where the percentages are of those energies' mean size. The clean slab has no moment in rev-vdW-DF2, but r²SCAN+rVV10 has a magnetic state that is 3 meV an atom lower, which isn't used.", "method": "Plane-wave PAW DFT in our DFT code. rev-vdW-DF2 made the structures and vibrations, from starts that learned potentials proposed, and r²SCAN+rVV10, optB88-vdW and RPBE are single points on those structures. optB88-vdW is close kin to rev-vdW-DF2, so their agreement shows little, and RPBE has no dispersion, so it binds large fragments too weakly. A star marks what is adsorbed. Each fragment is alone in its cell on a clean face, where a film that grows is crowded and rough. Energies are electronic, with no zero-point energy unless they say so. The slab is Rh64, with its lowest 32 atoms held, in a cell of 1.01 nm² by 25 Å, with a dipole correction. Its k-mesh is 2×2 shifted for structures and 3×3 shifted for energies, which are extrapolated from a Gaussian smearing of 0.2 eV. Each energy had a search for lower electronic states. rev-vdW-DF2's also tested for a magnet, and the other methods have spin only where it found one. Wavenumbers are with the slab held still, so by the reduced mass the stretch of a bond to one of its atoms is too low, by up to about half where that atom is much the lighter. Reactants and products are each at their lowest found, and apart, from runs that aren't among those timed here. For a metal complex that any cycle doses, a whole silane, H2, O2, O3 and N2O, that is only among the forms in which it lands from the gas. Atoms count as bonded within 1.22 times the sum of their covalent radii plus 0.1 Å, and hollows of different stacking aren't told apart.", "search": "The learned potential PET-MAD began 36 scans and 80 guesses with the bonds half made, and refined the lowest, which it also tried at 24 other places. Another learned potential climbed from 32 copies of the lowest tops. DFT tried 2 of the lowest paths, and a lower one may exist. Moves between sites and conformers are taken to be faster than the step. One calculator jumped between all these structures, which is the likely cause of any warning on its trajectory's energy.", "known_errors": ["Against 15 barriers of small molecules on Ru, Rh, Ir and NiAl, derived from measurements (three are those of functionals that match molecular beams, one of them RPBE), the mean absolute error was 0.41 eV (46% of the mean size) in rev-vdW-DF2, 0.50 (55%) in r²SCAN+rVV10, 0.35 (39%) in optB88-vdW and 0.16 (18%) in RPBE. On average rev-vdW-DF2 put the 7 from the gas 0.56 eV (77%) too low, the 5 splittings on the surface 0.29 eV (31%) too low and the 3 recombinations 0.28 eV (22%) too high. In rev-vdW-DF2, 29 differences between them of over 0.2 eV (0.87 on average) were 58% off, and 86% had the right sign. So rev-vdW-DF2 missed our pass mark (0.2 eV and 25%, with differences under 50% off and 85% right in sign). RPBE met it. Trends between faces are barely tested. No measured case had a halogen, a precursor or a large ligand, or was on Mo or a silicide.", "In all 26 whole reactions that were checked against tabulated enthalpies (of metal halides, carbonyls and RuO₄), all four methods put the way from the gaseous precursor to the film too far uphill, by a mean 1.6 to 1.9 eV a molecule (47% to 57% of the mean size). Their spread doesn't show this error, and how it's shared among the steps is unknown.", "A random 162 steps were searched again on PET-MAD alone, about three times as hard and from another seed. In rev-vdW-DF2 its top was over 0.1 eV lower (about 14% of a typical barrier) in 24, and that much higher in 11. Only 10 of the lower ones were converged saddles that lead to the products, and those were at most 0.5 eV lower.", "As a test of the program alone, VASP made r²SCAN+rVV10 single points on the same structures for 1099 steps of smaller fragments without spin. Its barriers differed from our DFT code's by a mean 0.004 eV (0.6% of their mean size), and by at most 0.03."], "outcome": "On the lowest proposed path DFT couldn't converge this step's saddle, so the barrier is only an estimate, which may be too high or too low. The top is no stationary point: DFT relaxed it with its reacting coordinates held where PET-MAD's path was highest, and with springs on any other bond within the adsorbate that was about to part. ", "reaction_energy_eV": {"rev-vdW-DF2": -0.92, "r²SCAN+rVV10": -1.06, "optB88-vdW": -0.88, "RPBE": -1.22, "range": "0.34 eV, 33% of their mean size (0.18 eV without RPBE)", "signs": "agree"}, "in_rev-vdW-DF2": {"apart": {"RhCl3*": "Rh to 3 Rh; Cl to 1 Rh (×3)", "AlH2*": "Al to 3 Rh; H to 1 Rh", "AlH2Cl*": "Al to 3 Rh; H to 1 Rh (×2)", "RhCl2*": "Rh to 3 Rh; Cl to 2 Rh; Cl to 1 Rh"}, "at_the_top": {"bonds_to_the_slab_Å": {"Rh1–Rh(s)": [2.49, 2.67, 2.67], "Cl2–Rh(s)": [2.4], "Cl3–Rh(s)": [2.35], "Cl4–Rh(s)": [2.39], "Al5–Rh(s)": [2.46, 2.48, 2.52], "H6–Rh(s)": [1.62]}, "own_bonds_Å": {"Rh1–Cl2": 2.34, "Rh1–Cl4": 2.33, "Al5–H6": 1.89, "Al5–H7": 1.58}, "bader_charge_e": 0.2, "bader_charges_e": {"Rh1": 0.35, "Cl2": -0.38, "Cl3": -0.43, "Cl4": -0.38, "Al5": 1.99, "H6": -0.29, "H7": -0.66}, "work_function_eV": {"clean": 5.43, "with_it": 5.48}, "d_band_centre_of_the_bonded_atoms_when_clean_eV": -1.77, "largest_move_of_a_slab_atom_Å": 0.13, "wavenumbers_cm-1": "7i 36 52 67 68 94 110 158 177 196 207 232 243 266 319 341 399 452 841 1784 1891"}}, "doubts": ["Some of these results are doubtful; see the notes after them."], "notes_on_the_results": {"doubts": ["AlH2* is 0.18 eV higher in rev-vdW-DF2 in the lowest pose found with no bond past the usual limit.", "AlH2Cl* is 0.78 eV higher in rev-vdW-DF2 in the lowest pose found with no bond past the usual limit."]}, "run_times": ["a search for a fragment's poses with the learned potential PET-MAD (68 atoms): 788 s on 16 vCPUs (AMD EPYC).", "a search for a step's saddles with the learned potential PET-MAD (71 atoms): 2,244 s on 16 vCPUs (Intel Xeon).", "rev-vdW-DF2 search for a saddle and its ends in our DFT code, with the learned potential PET-MAD choosing the steps (71 atoms): 3,441 s on 16 vCPUs (Intel Xeon).", "rev-vdW-DF2 relaxation of a slab in our DFT code (64 atoms): 27 s on 16 vCPUs (AMD EPYC).", "rev-vdW-DF2 single point on a slab in our DFT code, with a search for lower electronic states, 3 runs (64 to 71 atoms): 18 to 687 s each on 16 vCPUs (AMD EPYC, Intel Xeon).", "r²SCAN+rVV10 single point on a slab in our DFT code, with a search for lower electronic states, 2 runs (64 to 71 atoms): 101 to 175 s each on 16 vCPUs (AMD EPYC, Intel Xeon).", "optB88-vdW single point on a slab in our DFT code, with a search for lower electronic states, 2 runs (64 to 71 atoms): 40 to 49 s each on 16 vCPUs (AMD EPYC).", "RPBE single point on a slab in our DFT code, with a search for lower electronic states, 2 runs (64 to 71 atoms): 29 to 81 s each on 16 vCPUs (AMD EPYC, Intel Xeon).", "searches for saddles and their ends with a learned potential, and not DFT (71 atoms): 21 s on one shared H100.", "rev-vdW-DF2 force constants of an adsorbate by finite differences in our DFT code, 2 runs (71 atoms): 424 to 929 s each on 16 vCPUs (Intel Xeon)."]}